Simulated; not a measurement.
{"formula": "HoPd3S4", "space_group": "Pm-3n", "property": "plasma frequency and Fermi velocity", "method": {"name": "r²SCAN", "program": "Our DFT code and BoltzTraP2 26.3.1", "known_error": "In our tests on 28 metals, its plasma frequencies missed the measured ones by 13% in the median and were mostly too high, most of all in the magnets Fe and FeSn, at 1.7 and 2.6 times the measured."}, "notes": ["BoltzTraP2 interpolated the bands from 1240 irreducible k-points. The sums over the Fermi surface are at 300 K, without spin–orbit coupling. The plasma frequency is Drude's, unscreened. All electrons are taken to have one mean free path λ, which isn't calculated. Correlations that make electrons heavier are left out.", "The remaining notes are on the crystal's structure and ground state.", "Ho is calculated as trivalent, with its 4f electrons held in the core, so their moment and levels are left out. Its PAW file is pslibrary's, regenerated with an added f projector that was set by agreement with VASP."], "structure": {"cell": {"a": 6.658}, "sites": [["Ho", "2a", 0, 0, 0], ["Pd", "6c", 0.25, 0, 0.5], ["S", "8e", 0.25, 0.25, 0.25]], "relaxed_in": "r²SCAN", "starting_structure": "a calculated one from the Materials Project"}, "values": {"plasma_frequency_eV": 2.48, "rms_fermi_velocity_1e5_m_per_s": 2.96, "resistivity_times_mean_free_path_1e-16_ohm_m2": 27.9}, "ground_state": {"method": "r²SCAN", "program": "our DFT code", "energy_above_hull_meV_per_atom": 9, "magnetic_order_without_4f_moments": "none"}, "notes_on_the_results": {"notes": ["On their own k-mesh, these sums have 0.49 states per eV and atom at the Fermi level."]}, "run_times": {"this_property": ["Our DFT code, r²SCAN single point with band energies (16 atoms, 256 k-points, bands at 19 k-points): 16 s on 4 vCPUs (AMD EPYC).", "Our DFT code, r²SCAN single point with band energies, 11 runs (16 atoms, 256 k-points): from 10 s (bands at 40 k-points) to 41 s (bands at 620 k-points) on 16 vCPUs (AMD EPYC), summing to 4.8 min.", "BoltzTraP2, band interpolation and Boltzmann transport, 6 runs (16 atoms, 6 bands): from 2 s (40 irreducible k-points) to 20 s (1,240 irreducible k-points) on 4 vCPUs (Intel Xeon), summing to 36 s.", "Together these used 81 vCPU-minutes."]}}